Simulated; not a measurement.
{"formula": "Bi12GeO20", "space_group": "I23", "property": "formation and cohesive energy", "units": {"formation energy": "eV per atom", "cohesive energy": "eV per atom"}, "notes": ["The measured volume is a single paper's, mostly at room temperature, and other papers' can differ from it by 1 or 2%.", "These energies are for 0 K, without zero-point motion, and without spin–orbit coupling unless their method names it.", "The starting structure is a measured one from the Crystallography Open Database, with 33 atoms in the primitive cell.", "A method without structure_from relaxed the crystal itself. Its time sums all of its runs on this crystal, with any search of magnetic orders. A method with structure_from starts from that ground state, whose runs its time leaves out, and so does one with relaxed_again_from, which then relaxes the crystal by its own method. Runs on elements and free atoms, which many crystals share, are mostly left out too. Machines differ, so like runs' times can differ severalfold. K-points are counted before symmetry."], "calculated": {"the local density approximation": [{"method": "LDA", "program": "our DFT code", "notes": ["Its PAW files were made for PBE, and in tests two programs' LDA formation energies typically differed by 0.01 eV per atom, and by 0.02 in oxides."], "values": {"formation energy": -1.525}, "volume_above_measured_percent": -4.5, "vCPU_hours": 0.78, "longest_run": "Our DFT code, LDA relaxation (33 atoms, 3×3×3 k-mesh, 11 steps): 4.7 min on 4 vCPUs (AMD EPYC)"}], "GGAs": [{"method": "BLYP", "program": "our DFT code", "values": {"formation energy": -1.253}, "volume_above_measured_percent": 12.5, "vCPU_hours": 0.99, "longest_run": "Our DFT code, BLYP relaxation (33 atoms, 3×3×3 k-mesh, 14 steps): 6.7 min on 4 vCPUs (AMD EPYC)"}, {"method": "PBE", "program": "VASP 6.6.1", "values": {"formation energy": -1.245}, "volume_above_measured_percent": 5.8}, {"method": "PBE", "program": "our DFT code", "values": {"formation energy": -1.249}, "volume_above_measured_percent": 5.7, "vCPU_hours": 0.42, "longest_run": "Our DFT code, PBE relaxation (33 atoms, 3×3×3 k-mesh, 11 steps): 1.8 min on 4 vCPUs (AMD EPYC)"}, {"method": "PBEsol", "program": "our DFT code", "values": {"formation energy": -1.316}, "volume_above_measured_percent": -0.8, "vCPU_hours": 0.9, "longest_run": "Our DFT code, PBEsol relaxation (33 atoms, 3×3×3 k-mesh, 10 steps): 4.5 min on 4 vCPUs (AMD EPYC)"}, {"method": "PBEsol", "program": "VASP 6.6.1", "values": {"formation energy": -1.315}, "volume_above_measured_percent": -0.7}, {"method": "revPBE", "program": "our DFT code", "values": {"formation energy": -1.12}, "volume_above_measured_percent": 9.7, "vCPU_hours": 0.94, "longest_run": "Our DFT code, revPBE relaxation (33 atoms, 3×3×3 k-mesh, 12 steps): 6.3 min on 4 vCPUs (AMD EPYC)"}, {"method": "RPBE", "program": "our DFT code", "values": {"formation energy": -1.117}, "volume_above_measured_percent": 11.2, "vCPU_hours": 0.86, "longest_run": "Our DFT code, RPBE relaxation (33 atoms, 3×3×3 k-mesh, 13 steps): 5.8 min on 4 vCPUs (AMD EPYC)"}], "GGAs with dispersion forces": [{"method": "BEEF-vdW", "program": "VASP 6.6.1", "values": {"formation energy": -1.289}, "volume_above_measured_percent": 7.5}, {"method": "optB86b-vdW", "program": "VASP 6.6.1", "values": {"formation energy": -1.398}, "volume_above_measured_percent": 0.7}, {"method": "optB88-vdW", "program": "VASP 6.6.1", "values": {"formation energy": -1.439}, "volume_above_measured_percent": 2.5}, {"method": "PBE+D3", "program": "our DFT code", "values": {"formation energy": -1.327}, "volume_above_measured_percent": 1.0, "vCPU_hours": 0.4, "longest_run": "Our DFT code, PBE+D3 relaxation (33 atoms, 3×3×3 k-mesh, 9 steps): 84 s on 4 vCPUs (AMD EPYC)"}, {"method": "rev-vdW-DF2", "program": "VASP 6.6.1", "values": {"formation energy": -1.381}, "volume_above_measured_percent": 1.5}, {"method": "revPBE+D3", "program": "our DFT code", "values": {"formation energy": -1.273}, "volume_above_measured_percent": 0.3, "vCPU_hours": 0.75, "longest_run": "Our DFT code, revPBE+D3 relaxation (33 atoms, 3×3×3 k-mesh, 9 steps): 4.1 min on 4 vCPUs (AMD EPYC)"}, {"method": "rVV10", "program": "VASP 6.6.1", "values": {"formation energy": -1.419}, "volume_above_measured_percent": 4.5}, {"method": "vdW-DF-cx", "program": "VASP 6.6.1", "values": {"formation energy": -1.353}, "volume_above_measured_percent": -0.9}, {"method": "vdW-DF2", "program": "VASP 6.6.1", "values": {"formation energy": -1.437}, "volume_above_measured_percent": 12.4}, {"method": "vdW-DF3-opt2", "program": "VASP 6.6.1", "values": {"formation energy": -1.412}, "volume_above_measured_percent": 0.8}], "meta-GGAs": [{"method": "LAK", "program": "VASP 6.6.1", "values": {"formation energy": -1.376}, "volume_above_measured_percent": 6.7}, {"method": "MS2", "program": "VASP 6.6.1", "values": {"formation energy": -1.274}, "volume_above_measured_percent": -0.4}, {"method": "revTPSS", "program": "VASP 6.6.1", "notes": ["In our tests this functional took one or more elements, which it isn't run on, to energies that seem too low by over 0.1 eV per atom. A compound could do the same."], "values": {"formation energy": -1.3}, "volume_above_measured_percent": 0.1}, {"method": "r²SCAN", "program": "our DFT code", "values": {"formation energy": -1.363, "cohesive energy": 4.03}, "volume_above_measured_percent": 1.4, "vCPU_hours": 0.95, "longest_run": "Our DFT code, r²SCAN single point (33 atoms, 3×3×3 k-mesh, spin-polarised): 85 s on 4 vCPUs (Intel Xeon)"}, {"method": "r²SCAN", "program": "VASP 6.6.1", "values": {"formation energy": -1.36, "cohesive energy": 4.0}, "volume_above_measured_percent": 1.5}, {"method": "r²SCAN", "program": "ABINIT 10.8.3", "notes": ["With this program's PAW files, the formation energies of some oxides, nitrides and fluorides lay 0.04 to 0.07 eV per atom from another program's in tests."], "values": {"formation energy": -1.35}, "volume_above_measured_percent": 1.5}, {"method": "r²SCAN+D3", "program": "our DFT code", "values": {"formation energy": -1.405}, "volume_above_measured_percent": -0.6, "vCPU_hours": 0.93, "longest_run": "Our DFT code, r²SCAN+D3 single point (33 atoms, 3×3×3 k-mesh, spin-polarised): 86 s on 4 vCPUs (Intel Xeon)"}, {"method": "r²SCAN+D4", "program": "our DFT code", "values": {"formation energy": -1.417}, "volume_above_measured_percent": -0.2, "vCPU_hours": 1.2, "longest_run": "Our DFT code, r²SCAN+D4 single point with band energies (33 atoms, 3×3×3 k-mesh, bands at 37 k-points): 1.7 min on 16 vCPUs (AMD EPYC)"}, {"method": "r²SCAN+rVV10", "program": "our DFT code", "values": {"formation energy": -1.427, "cohesive energy": 4.2}, "volume_above_measured_percent": -1.0, "vCPU_hours": 1.0, "longest_run": "Our DFT code, r²SCAN+rVV10 relaxation (33 atoms, 3×3×3 k-mesh, 9 steps): 76 s on 16 vCPUs (Intel Xeon)"}, {"method": "SCAN", "program": "VASP 6.6.1", "values": {"formation energy": -1.222}, "volume_above_measured_percent": 0.4}, {"method": "r²SCAN+rVV10, corrected for spin–orbit coupling", "program": "our DFT code", "structure_from": "r²SCAN+rVV10", "spin_orbit_shift_from": {"formation energy": "r²SCAN+rVV10+SOC in our DFT code"}, "values": {"formation energy": -1.274}, "vCPU_hours": 0.69, "longest_run": "Our DFT code, r²SCAN+rVV10+SOC single point with band energies (33 atoms, 3×3×3 k-mesh, bands at 10 k-points): 2.6 min on 16 vCPUs (Intel Xeon)"}, {"method": "r²SCAN, corrected for spin–orbit coupling", "program": "our DFT code", "structure_from": "r²SCAN", "spin_orbit_shift_from": {"formation energy": "r²SCAN+SOC in our DFT code"}, "values": {"formation energy": -1.208}, "vCPU_hours": 1.1, "longest_run": "Our DFT code, r²SCAN+SOC single point with band energies (33 atoms, 3×3×3 k-mesh, bands at 10 k-points): 4.0 min on 16 vCPUs (AMD EPYC)"}], "hybrid functionals": [{"method": "B3LYP", "program": "our DFT code", "values": {"formation energy": -1.251}, "volume_above_measured_percent": 7.6, "vCPU_hours": 6.1, "longest_run": "Our DFT code, B3LYP relaxation (33 atoms, 3×3×3 k-mesh, 7 steps): 19 min on 16 vCPUs (AMD EPYC)"}, {"method": "HSE06", "program": "our DFT code", "values": {"formation energy": -1.189}, "volume_above_measured_percent": 2.1, "vCPU_hours": 5.0, "longest_run": "Our DFT code, HSE06 relaxation (33 atoms, 3×3×3 k-mesh, 7 steps): 9.0 min on 16 vCPUs (AMD EPYC)"}, {"method": "HSE06", "program": "VASP 6.6.1", "values": {"formation energy": -1.193}, "volume_above_measured_percent": 1.9}, {"method": "HSE06+D3", "program": "our DFT code", "values": {"formation energy": -1.261}, "volume_above_measured_percent": -3.2, "vCPU_hours": 5.6, "longest_run": "Our DFT code, HSE06+D3 relaxation (33 atoms, 3×3×3 k-mesh, 7 steps): 13 min on 16 vCPUs (AMD EPYC)"}, {"method": "HSEsol", "program": "our DFT code", "values": {"formation energy": -1.251}, "volume_above_measured_percent": -2.1, "vCPU_hours": 3.7, "longest_run": "Our DFT code, HSEsol relaxation (33 atoms, 3×3×3 k-mesh, 7 steps): 8.5 min on 16 vCPUs (AMD EPYC)"}, {"method": "PBE0", "program": "our DFT code", "values": {"formation energy": -1.208}, "volume_above_measured_percent": 1.9, "vCPU_hours": 4.3, "longest_run": "Our DFT code, PBE0 relaxation (33 atoms, 3×3×3 k-mesh, 7 steps): 10 min on 16 vCPUs (AMD EPYC)"}, {"method": "r²SCAN0", "program": "our DFT code", "values": {"formation energy": -1.274}, "volume_above_measured_percent": -0.2, "vCPU_hours": 4.2, "longest_run": "Our DFT code, r²SCAN0 relaxation (33 atoms, 3×3×3 k-mesh, 8 steps): 11 min on 16 vCPUs (AMD EPYC)"}, {"method": "r²SCANh", "program": "our DFT code", "values": {"formation energy": -1.326}, "volume_above_measured_percent": 0.7, "vCPU_hours": 5.8, "longest_run": "Our DFT code, r²SCANh relaxation (33 atoms, 3×3×3 k-mesh, 7 steps): 17 min on 16 vCPUs (AMD EPYC)"}, {"method": "HSE06, corrected for spin–orbit coupling", "program": "our DFT code", "structure_from": "HSE06", "spin_orbit_shift_from": {"formation energy": "r²SCAN+SOC in our DFT code"}, "values": {"formation energy": -1.033}, "vCPU_hours": 3.4, "longest_run": "Our DFT code, HSE06+SOC single point with band energies (33 atoms, 2×2×2 k-mesh, bands at 2 k-points): 5.5 min on 32 vCPUs (AMD EPYC)"}]}, "without_a_value": [{"methods": ["AM05 in VASP"], "why": "It ran, and gave no value of this that we count. Its report says: Elemental O couldn't be calculated in AM05, so there is no formation energy."}, {"methods": ["r²SCAN-L in VASP"], "why": "Our set-up doesn't run it."}, {"methods": ["OFR2 in VASP"], "why": "Our set-up doesn't run it."}]}